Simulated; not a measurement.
{"formula": "Al2B24C", "space_group": "Pnn2", "property": "vacancy", "of": {"defect": "B vacancy", "site": ["B", "4c", 0.0818, 0.3286, 0.6552], "charge": 0}, "method": {"name": "r²SCAN supercell, relaxed in a fixed cell", "program": "dft", "known_error": "In 25 pure metals the vacancy's energy was 0.3 eV from the measured one on average and up to 1.1 eV off; no alloy or metallic compound was checked, and of magnetic compounds only two oxides, whose O vacancies were 0.3 and 0.9 eV too high."}, "notes": ["It is in a supercell of 108 atoms that repeats every 10.2 Å.", "Its cell was run without spin, so no moment was looked for.", "An element's sites are numbered in the order in which the structure lists them."], "caution": "Some of these results are doubtful; see the notes after them.", "structure": {"cell": {"a": 8.886, "b": 8.892, "c": 5.09}, "sites": [["Al", "2a", 0, 0, 0], ["Al", "2b", 0, 0.5, 0.3148], ["B", "4c", 0.0813, 0.2381, 0.9747], ["B", "4c", 0.0818, 0.3286, 0.6552], ["B", "4c", 0.0872, 0.779, 0.1459], ["B", "4c", 0.0927, 0.6942, 0.4731], ["B", "4c", 0.12, 0.1326, 0.6813], ["B", "4c", 0.1252, 0.887, 0.4396], ["B", "4c", 0.1749, 0.4233, 0.9601], ["B", "4c", 0.1886, 0.5981, 0.1436], ["B", "4c", 0.2287, 0.0953, 0.9736], ["B", "4c", 0.2312, 0.9263, 0.1452], ["B", "4c", 0.2416, 0.2553, 0.4727], ["B", "4c", 0.249, 0.7659, 0.6455], ["C", "2a", 0, 0, 0.5724]], "relaxed_in": "r²SCAN", "starting_structure": "a guess, made by putting other elements into another crystal's structure, and relaxing or resizing it with learned potentials"}, "values": {"formation_energy_with_its_atom_put_in_its_element_eV": -3.77, "the_same_with_no_atom_moved_eV": 0.03, "element_as": "α-rhombohedral B (space group R-3m)", "change_of_net_moment_muB": null}, "ground_state": {"method": "r²SCAN", "program": "dft", "energy_above_hull_meV_per_atom": 57, "magnetic_order": "none"}, "notes_on_the_results": {"notes": ["Another defect let the crystal relax to a form that is 3 meV per atom lower, so the crystal may be unstable, though in a metal so small a gain may come from the sampling of k-points.", "Of the sites that DFT relaxed, the cheapest is B2. Since its energy is below zero, the perfect crystal would give up some B to the element.", "Relaxing moves the nearest atoms: 6 B by between 0.07 Å inwards and 0.21 Å outwards. The distances that shorten by 0.4 Å or more, to under 3.6 Å, are 1 Al–B from 3.00 to 2.07 Å, 1 Al–B from 3.70 to 2.09 Å, 1 Al–B from 3.16 to 2.29 Å, 1 Al–B from 4.15 to 2.29 Å, 1 Al–B from 3.91 to 2.46 Å, 2 Al–B from 3.67 to 3.02 Å and 10 more, which may include new bonds. One further Al atom moves by 1.9 Å.", "A learned potential (PET-OMat) gave DFT its first guesses, and found no other low minimum by pushing the atoms around this vacancy. From the undistorted crystal, DFT reached the same energy. Also relaxed: another B2, at the same energy (its largest move is Al's 1.92 Å and its shortest new contact is Al–B at 2.07 Å); B7, 0.07 eV higher (its largest move is Al's 2.03 Å and its shortest new contact is Al–B at 2.05 Å); another B7, 0.07 eV higher (its largest move is Al's 2.02 Å and its shortest new contact is Al–B at 2.04 Å); B8 from the undistorted crystal, 0.09 eV higher; another B8 from the undistorted crystal, 0.09 eV higher; B4, 0.11 eV higher; another B4, 0.11 eV higher; another B8 from its first guess, 0.16 eV higher; B8 from its first guess, 0.16 eV higher. Part of that comparison is only on the relaxation's coarser k-points. Further sites were relaxed only with that potential, which puts B5, another B5, B6 and 13 more higher, though it can misrank them.", "The remaining notes are on the crystal's structure and ground state.", "The crystal's relaxation began in space group Pc with 54 atoms in the primitive cell, and ended within 0.03 Å of the higher symmetry of space group Pnn2.", "The ground state's Fermi level lies about 0.7 eV above a gap of about 2.3 eV, with 4 electrons between them for every 54 atoms."]}, "run_times": {"this_property": ["The learned potential PET-OMat, relaxations of a supercell with a vacancy (107 atoms, 24 defect positions): 7.7 min on 16 vCPUs (AMD EPYC).", "r²SCAN relaxation in a fixed cell, 17 runs (3×3×3 k-mesh): from 64 s to 4.2 min (both of those: 107 atoms, 16 steps) on 16 vCPUs, summing to 35 min.", "r²SCAN single point, 18 runs: from 18 s (54 atoms, 54 k-points) to 7.5 min (107 atoms, 192 k-points) on 16 vCPUs, summing to 49 min.", "Together these used 24 vCPU-hours.", "Its runs, timed or not, include those on the perfect crystal, but not any shared ones behind its element's energy."]}}